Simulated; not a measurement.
{"formula": "Ba4PdIn", "space_group": "C2/c", "property": "orbital make-up of the electronic states", "method": {"name": "r²SCAN, with Löwdin's projections of the states", "program": "our DFT code", "known_error": "In our tests on 61 crystals, our DFT code and VASP agreed within 0.05 eV on a centre and 1 point on a share nine times in ten, but another choice of orbitals often changes a share by 10 to 60% of itself, and typically moves a centre by 0.1 eV, or by 0.3 for an early metal's d and 0.7 for a metal's p."}, "notes": ["Our DFT code projects the states on free atoms' orbitals, made orthogonal by Löwdin's method, and our own script averages over energy, so counts and shares are approximate.", "A shell's centre is the mean energy of the middle 80% of its filled states, over all its element's atoms, and its marks are the means around their 10% and 90% points. Its count includes its share of the bonds, so a formally empty shell has one too.", "Energies are from the Fermi level, and states are counted down to −12 eV, or −17 for Ba 5p, In 5s and In 5p. A shell may have gaps between its marks, so its centre is a mean and needn't be a level. Weight in a distant band can pull a mark far out, and the centre too.", "Densities of states are of both spins, and are converged to about 5%, except beside narrow peaks and in dips. Those at the Fermi level are averaged over about 0.1 eV, so beside a steep edge they take in its tail.", "The rest of the states lies in shells that aren't named, such as most elements' outer s, or in no orbital, as between the atoms. Most metals' empty p shells aren't projected on, so their neighbours' counts and shares take in part of that weight.", "The empty d shell of Ba is projected on for the shares, and not for the counts.", "The d shell of Ba is wide enough to take in part of the neighbours' states, so its weight at the Fermi level can be too high.", "These states are calculated without spin–orbit coupling, which would split Ba 5p and In 5p."], "caution": "The crystal's structure or ground state is in some doubt; see the notes after the results.", "values": {"filled_shells": {"Ba 5p": {"electrons_per_atom": 6.0, "centre_eV": -14.51, "lower_mark_eV": -14.8, "upper_mark_eV": -14.2}, "Pd 4d": {"electrons_per_atom": 9.7, "centre_eV": -2.83, "lower_mark_eV": -3.0, "upper_mark_eV": -2.6}, "In 5s": {"electrons_per_atom": 1.7, "centre_eV": -4.96, "lower_mark_eV": -5.1, "upper_mark_eV": -3.9}, "In 5p": {"electrons_per_atom": 3.5, "centre_eV": -0.77, "lower_mark_eV": -2.9, "upper_mark_eV": -0.2}}, "states_at_the_fermi_level_per_eV_per_atom": 0.63, "mean_states_per_eV_per_atom_in_ranges_from_the_fermi_level": {"−1.5 to 0 eV": 0.77, "−0.3 to 0 eV": 0.62, "0 to 0.3 eV": 0.99, "0 to 1.5 eV": 1.3}, "shares_at_the_fermi_level_percent": {"Ba 5d": 67, "In 5p": 15, "Pd 4d": 1, "the rest": 17}, "states_at_the_fermi_level_per_eV_per_atom_of_its_element": {"Ba 5d": 0.63, "Pd 4d": 0.048, "In 5s": 0.019, "In 5p": 0.57}}, "structure": {"cell": {"a": 10.551, "b": 15.316, "c": 7.592, "beta": 121.41}, "sites": [["Ba", "8f", 0.1178, 0.173, 0.0869], ["Ba", "8f", 0.2102, 0.4372, 0.2891], ["Pd", "4e", 0, 1, 0.25], ["In", "4e", 0, 0.6351, 0.25]], "relaxed_in": "r²SCAN", "starting_structure": "a calculated one from the Alexandria database"}, "ground_state": {"method": "r²SCAN", "program": "our DFT code", "energy_above_hull_meV_per_atom": 53, "magnetic_order": "ferromagnetic", "kind_of_order_is_decided_in_this_method": false}, "notes_on_the_results": {"notes": ["Within 1.5 eV of the Fermi level the density of states, per eV and atom and averaged over about 0.1 eV, is highest (1.63) at +1.15 eV. Within 1.5 eV of the Fermi level it is lowest (0.46) at the lower end of that range.", "The remaining notes are on the crystal's structure and ground state.", "DFT often gives a metal weak moments that the real one lacks, so this one's may not be real."]}, "run_times": {"this_property": ["Our DFT code, r²SCAN single point with density of states, 2 runs (12 atoms, 6×6×6 k-mesh, 10×10×10 k-mesh for the density of states, spin-polarised): 4.3 to 5.5 min each on 16 vCPUs (AMD EPYC).", "Of these, the runs added for the analysis of the shells (methods run: r²SCAN) used 88 vCPU-minutes.", "Of these, the runs added for the analysis of the Fermi level (methods run: r²SCAN) used 69 vCPU-minutes.", "A calculation may also rest on runs that weren't added for it."]}}